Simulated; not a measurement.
{"formula": "CaY4S7", "space_group": "Cm", "property": "refractive index and optical absorption", "method": {"name": "r²SCAN by independent particles, moved to HSE06's gap, without excitons, local fields, phonons or spin–orbit coupling", "program": "dft", "known_error": "In our tests on 54 crystals with direct gaps over 1.2 eV, it missed the refractive index measured below the gap by 3% on average, while Abbe numbers were about a quarter too high, and absorption near the edge was often only half the measured."}, "notes": ["The onsets share the error of HSE06's gap. In our tests on 150 semiconductors to which it gave 1 to 4 eV, HSE06 missed the measured gap by 0.3 eV on average, and was up to about 1 eV too narrow in ionic ones.", "Coordinates of k are in the reciprocal axes of the conventional cell.", "The remaining notes are on the crystal's structure and ground state.", "The gap in r²SCAN is typically 20 to 30% too narrow, by our tests."], "values": {"refractive_index_at_long_wavelengths": 2.43, "electronic_permittivity": 5.88, "refractive_index_at_589_nm": 2.57, "refractive_index_at_589_nm_by_polarisation": {"at 34° from c": 2.5, "at 19° from a": 2.58, "along b": 2.63}, "birefringence_at_long_wavelengths": 0.1, "birefringence_at_589_nm": 0.13, "abbe_number": null, "onset_of_direct_absorption_at_1_per_μm_eV": 2.93, "onset_above_band_gap_eV": 0.99, "onset_of_direct_absorption_at_10_per_μm_eV": 3.69, "direct_absorption_at_589_nm_per_μm": 0, "efficiency_of_an_ideal_solar_cell_0.5_μm_thick_by_direct_absorption_percent": 5.4}, "structure": {"cell": {"a": 12.869, "b": 3.837, "c": 11.657, "beta": 104.87}, "sites": [["Ca", "2a", 0, 0, 0], ["Y", "2a", 0.1199, 0, 0.4189], ["Y", "2a", 0.2278, 0, 0.8439], ["Y", "2a", 0.4252, 0, 0.6193], ["Y", "2a", 0.8138, 0, 0.2283], ["S", "2a", 0.0755, 0, 0.632], ["S", "2a", 0.1613, 0, 0.2073], ["S", "2a", 0.3682, 0, 0.0683], ["S", "2a", 0.4616, 0, 0.3711], ["S", "2a", 0.6067, 0, 0.9023], ["S", "2a", 0.7786, 0, 0.4724], ["S", "2a", 0.8505, 0, 0.7697]], "relaxed_in": "r²SCAN", "starting_structure": "a calculated one from the Alexandria database"}, "ground_state": {"method": "r²SCAN", "program": "dft", "energy_above_hull_meV_per_atom": 27, "magnetic_order": "none"}, "notes_on_the_results": {"notes": ["Every transition is moved up by 0.53 eV, which makes the least direct gap 2.37 eV, as in HSE06. The band gap in HSE06 is 1.94 eV, and without phonons nothing is absorbed between the two.", "The transition across r²SCAN's least direct gap, at a point near k = (0.79, 0, −0.15), is weak: its Kane energy 2|p|²/m is 0.01 eV, as a mean over polarisations. The first transition at that point whose mean Kane energy is 1 eV or more lies 1.39 eV higher.", "Direct absorption that is under 1 per μm, but can still matter in a thick piece, begins at the least direct gap of 2.37 eV.", "Some polarisation reaches 1 per μm at 2.85 eV, and at 2.98 eV all of them do, a spread of 0.13 eV. The first polarisation lies along c and the last at 50° from c, 50° apart.", "Up to 9 eV, the mean ε₂, smoothed, has a peak of 8.7 at 6.5 eV.", "The mean index rises by 0.1338 from 656 to 486 nm, for an Abbe number of 11.8, which doesn't count, since the crystal absorbs at or near those wavelengths.", "Sunlight (AM1.5G) offers 15.9 mA/cm² above the band gap of 1.94 eV, of which a film 500 nm thick on a mirror, with no reflection at its front, absorbs 3.7 by direct transitions. With only the radiative loss of a perfect absorber with that gap, a film's efficiency would be 5.4%. With so indirect a gap a real film also absorbs with a phonon's help, as silicon does, and could be far more efficient."]}, "run_times": {"this_property": ["HSE06 single point with band energies (12 atoms, 80 k-points, bands at 3 k-points): 43 s on 16 vCPUs (AMD EPYC).", "r²SCAN single point with independent-particle optics, 2 runs (12 atoms, 80 k-points): 41 s (1 k-point for the optics, 46 empty bands) and 6.1 min (77 empty bands) on 4 vCPUs (AMD EPYC).", "Together these used 39 vCPU-minutes."]}}